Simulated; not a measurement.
{"formula": "KGdO2", "space_group": "P6_3/mmc", "property": "relaxed structure and formation energy", "method": {"name": "r²SCAN", "program": "dft", "known_error": "On oxides and halides in our tests, it missed measured formation enthalpies by 0.07 eV per atom and volumes by 1% on average. Its competing phases and elements may have used any of our builds. Put on one zero, their energies agreed within 0.13 meV per atom in nine of ten, but about one magnetic run in fifty ended in another state."}, "notes": ["A learned potential took the relaxation's first steps, and DFT finished it. No distortion of lower symmetry was looked for, except any that an order of spins or orbitals brings, so the crystal may be unstable against one.", "The hull is built from a list of measured and predicted phases of these elements, in the same method. Most of those were relaxed by a learned potential and then loosely by DFT, which in a few left the potential's cell as it was.", "The formation energy is relative to bcc K, ferromagnetic hcp Gd and O₂ molecules.", "Its gap is called direct or indirect in the zone of the magnetic cell, which is twice as large as the crystal's primitive cell and folds its bands.", "The gap in r²SCAN is typically 20 to 30% too narrow, by our tests.", "r²SCAN can choose the wrong magnetic order, or give one to a crystal that really has none."], "caution": "Some of these results are doubtful; see the notes after them.", "values": {"formation_energy_eV_per_atom": -2.913, "energy_above_hull_meV_per_atom": 0, "cohesive_energy_eV_per_atom": 5.55, "band_gap_eV": 4.28, "gap_is_direct": true, "least_direct_gap_eV": 4.28, "density_g_per_cm3": 5.7, "volume_Å3_per_atom": 16.63, "magnetic_order": "antiferromagnetic", "kind_of_order_is_decided_in_this_method": true, "net_moment_μB_per_formula_unit": 0.0, "dimensions_of_bonding": 3, "is_polar": false, "nearest_neighbours_Å": {"Gd–O": 2.34, "K–O": 2.81}, "neighbours": {"K": "6 O at 2.81 Å [KO₆ trigonal prism]", "Gd": "6 O at 2.34 Å [GdO₆ octahedron, angles 83 to 97°]", "O": "3 Gd at 2.34 Å and 3 K at 2.81 Å"}, "shortest_distances_of_other_pairs_Å": {"K–K": 3.51, "Gd–Gd": 3.51, "K–Gd": 3.72}, "lowest_mixture_of_other_formulas": [{"formula": "Gd2O3", "space_group": "Ia-3", "share_of_atoms": 0.625, "formation_energy_eV_per_atom": -3.722, "structure_is_from": "the Materials Project"}, {"formula": "K2O", "space_group": "Fm-3m", "share_of_atoms": 0.375, "formation_energy_eV_per_atom": -1.167, "structure_is_from": "the Materials Project"}], "energy_above_that_mixture_meV_per_atom": -149}, "measured": ["Measured on KGdO2 (α-NaFeO2 type, R-3m): density 5.73 g/cm³ (X-ray density)."], "structure": {"cell": {"a": 3.511, "c": 12.467}, "sites": [["K", "2c", "1/3", "2/3", 0.25], ["Gd", "2a", 0, 0, 0], ["O", "4f", "1/3", "2/3", 0.5943]], "relaxed_in": "r²SCAN", "before_relaxation": {"source": "a guess, made by putting other elements into another crystal's structure, and relaxing or resizing it with learned potentials", "space_group": "P6_3/mmc", "cell": {"a": 3.512, "c": 12.453}, "sites": [["K", "2c", "1/3", "2/3", 0.25], ["Gd", "2a", 0, 0, 0], ["O", "4f", "1/3", "2/3", 0.5941]]}}, "notes_on_the_results": {"notes": ["Through its 6 O, Gd shares edges with 6 Gd. That count leaves out K.", "Another structure of this formula, one from the Materials Project in space group R-3m, lies 4 meV per atom below the crystal, which counts as a tie, and has nearly the same volume.", "The relaxed crystal is itself among the listed phases, one built by analogy with a form of KNdO₂."]}, "run_times": {"relaxation_and_ground_state": ["The learned potential PET-OMat, first guess at the structure, which DFT may not use (8 atoms): 10 s on 4 vCPUs (AMD EPYC).", "r²SCAN single point, 10 runs (spin-polarised): from 8 s (8 atoms, 98 k-points, light settings) to 24 s (16 atoms, 48 k-points, light settings) on 4 vCPUs (Intel Xeon), summing to 2.4 min.", "r²SCAN single point, 3 runs (spin-polarised): from 13 s to 17 s (both of those: 32 atoms, 24 k-points, light settings) on 16 vCPUs (Intel Xeon), summing to 44 s.", "r²SCAN relaxation (8 atoms, 98 k-points, spin-polarised, 5 steps): 23 s on 4 vCPUs (Intel Xeon).", "r²SCAN single point with band energies, 2 runs (16 atoms, 162 k-points, spin-polarised): 13 s (bands at 13 k-points) and 27 s (bands at 70 k-points) on 16 vCPUs (Intel Xeon).", "Together these used 34 vCPU-minutes."]}}